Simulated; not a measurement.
{"formula": "SrLaVO4", "space_group": "Cc", "property": "relaxed structure and formation energy", "method": {"name": "r²SCAN+U (U = 1 eV on V)", "program": "dft", "known_error": "On oxides and halides with a U in our tests, it missed measured formation enthalpies by 0.03 eV per atom and volumes by 1% on average. Its competing phases and elements may have used any of our builds. Put on one zero, their energies agreed within 0.13 meV per atom in nine of ten, but about one magnetic run in fifty ended in another state."}, "notes": ["A learned potential took the relaxation's first steps, and DFT finished it. No distortion of lower symmetry was looked for, except any that an order of spins or orbitals brings, so the crystal may be unstable against one.", "The hull is built from a list of measured and predicted phases of these elements, in the same method. Most of those were relaxed by a learned potential and then loosely by DFT, which in a few left the potential's cell as it was.", "The energies of the metals with a U, and of O₂, F₂ and Cl₂, each have a shift that is fitted to measured formation enthalpies.", "A label such as O1 counts that element's sites, in the structure's order.", "The formation energy is relative to fcc Sr (ferromagnetic in r²SCAN, unlike the real metal; the moments lower that metal by about 8 meV per Sr atom), double hcp La, V's fitted energy and O₂'s fitted energy.", "Its gap is called direct or indirect in the zone of the magnetic cell, which is twice as large as the crystal's primitive cell and folds its bands.", "In our tests on oxides, the gap in r²SCAN with a U missed measured ones by 0.5 eV on average, and was about as often too wide as too narrow.", "r²SCAN+U can choose the wrong magnetic order, or give one to a crystal that really has none.", "With a U, an order of the d orbitals can distort a crystal far more than it really does."], "caution": "Some of these results are doubtful; see the notes after them.", "structure": {"cell": {"a": 5.475, "b": 12.601, "c": 5.513, "beta": 90.89}, "sites": [["Sr", "4a", 0, 0.1049, 0], ["La", "4a", 0.0151, 0.39, 0.0158], ["V", "4a", 0.0008, 0.2491, 0.5035], ["O", "4a", 0.0077, 0.4231, 0.4748], ["O", "4a", 0.2508, 0.2523, 0.7536], ["O", "4a", 0.2547, 0.2388, 0.2572], ["O", "4a", 0.4797, 0.4132, 0.0217]], "relaxed_in": "r²SCAN+U (U = 1 eV on V)", "before_relaxation": {"source": "a calculated one from the Materials Project", "space_group": "Cmcm", "cell": {"a": 5.521, "b": 12.781, "c": 5.555}, "sites": [["Sr", "4c", 0, 0.1038, 0.25], ["La", "4c", 0, 0.392, 0.25], ["V", "4c", 0, 0.7508, 0.25], ["O", "4c", 0, 0.5736, 0.25], ["O", "4c", 0, 0.9149, 0.25], ["O", "8d", 0.25, 0.25, 0]]}}, "values": {"formation_energy_eV_per_atom": -3.218, "energy_above_hull_meV_per_atom": 0, "band_gap_eV": 1.19, "gap_is_direct": false, "least_direct_gap_eV": 1.26, "density_g_per_cm3": 5.96, "volume_Å3_per_atom": 13.58, "magnetic_order": "antiferromagnetic", "kind_of_order_is_decided_in_this_method": true, "net_moment_μB_per_formula_unit": 0.0, "dimensions_of_bonding": 3, "is_polar": true, "nearest_neighbours_Å": {"V–O": 1.93, "La–O": 2.37, "Sr–O": 2.42}, "neighbours": {"Sr": "9 O at 2.42 to 2.89 Å", "La": "9 O at 2.37 to 3.01 Å", "V": "6 O at 1.93 to 2.20 Å [VO₆ octahedron, uneven bonds]", "O1": "1 V at 2.20 Å, 3 La (1 at 2.37, 1 at 2.57 and 1 at 3.01 Å) and 2 Sr at 2.72 and 2.81 Å", "O2 and O3": "2 V at 1.93 to 1.96 Å (172 to 178° apart), 2 La at 2.58 to 2.66 Å and 2 Sr at 2.60 to 2.72 Å", "O4": "1 V at 2.05 Å, 3 Sr (1 at 2.42, 1 at 2.65 and 1 at 2.89 Å) and 2 La at 2.56 and 2.95 Å"}, "shortest_distances_of_other_pairs_Å": {"La–V": 3.19, "Sr–V": 3.29, "Sr–La": 3.59, "Sr–Sr": 3.82, "V–V": 3.85, "La–La": 3.91}, "lowest_mixture_of_other_formulas": [{"formula": "LaVO3", "space_group": "Pnma", "share_of_atoms": 0.714, "formation_energy_eV_per_atom": -3.264}, {"formula": "SrO", "space_group": "Fm-3m", "share_of_atoms": 0.286, "formation_energy_eV_per_atom": -3.05, "structure_is_from": "the Materials Project"}], "energy_above_that_mixture_meV_per_atom": -15}, "notes_on_the_results": {"notes": ["The crystal's relaxation began in space group Cmcm with 14 atoms in the primitive cell, and didn't keep that symmetry.", "Through its 9 O, Sr shares faces with 5 La and 4 V, edges with 2 Sr and 2 La, and corners with 8 Sr and 1 V. Through its 9 O, La shares faces with 5 Sr and 4 V, edges with 2 Sr and 2 La, and corners with 8 La and 1 V. Through its 6 O, V shares faces with 4 Sr and 4 La, and corners with 1 Sr, 1 La and 4 V (V–O–V 172 to 178°).", "Another structure of this formula, one from the Materials Project in space group C2, lies 4 meV per atom below the crystal, which counts as a tie, and has nearly the same volume.", "Against the structure on which the magnetic orders were first compared, the lowest one's relaxation strains the crystal by up to 1.3% and shifts atoms by up to 0.13 Å.", "Occupations of the d shells' natural orbitals, out of 1 for each spin, with U = 1 eV on V: V, majority 0.97, 0.92, 0.27, 0.23, 0.22 and minority 0.23, 0.21, 0.13, 0.10, 0.09.", "The electrons with a U may settle in several states, and this is the lowest that a search found in this cell. The orbitals with a U have less symmetry than the starting structure, and the atoms were free to follow."]}, "run_times": {"relaxation_and_ground_state": ["The learned potential PET-OMat, first guess at the structure, which DFT may not use (14 atoms): 11 s on 4 vCPUs (AMD EPYC).", "r²SCAN+U single point, 11 runs (14 atoms): from 14 s (120 k-points, light settings) to 48 s (48 k-points, spin-polarised) on 4 vCPUs (AMD EPYC), summing to 5.7 min.", "r²SCAN+U single point, 15 runs (spin-polarised): from 13 s (14 atoms, 120 k-points, light settings) to 88 s (28 atoms, 150 k-points) on 16 vCPUs (AMD EPYC), summing to 7.0 min.", "r²SCAN+U search for the lowest filling of the orbitals, 4 runs (spin-polarised, light settings): from 37 s (28 atoms, 12 k-points) to 3.8 min (14 atoms, 3×3×3 k-mesh) on 4 vCPUs (AMD EPYC), summing to 7.7 min.", "r²SCAN+U relaxation, 4 runs (spin-polarised): from 14 s (14 atoms, 120 k-points, 2 steps) to 1.8 min (14 atoms, 120 k-points, 12 steps) on 16 vCPUs (AMD EPYC), summing to 3.1 min.", "r²SCAN+U single point with band energies, 3 runs (28 atoms, 150 k-points, spin-polarised): from 80 s (bands at 45 k-points) to 2.6 min (bands at 126 k-points) on 16 vCPUs (AMD EPYC), summing to 5.2 min.", "Together these used 5.0 vCPU-hours."]}}